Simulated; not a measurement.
{"material": "ScCu₂Ga on O-terminated diamond(001)", "family": "contacts to diamond", "design": {"semiconductor": "diamond", "face": "(001)", "contact": "ScCu2Ga", "termination": "O"}, "name": "ScCu₂Ga on O-terminated diamond(001)", "semiconductor": "diamond", "semiconductor_face": "(001)", "contact": "ScCu2Ga", "contact_structure": "relaxed from COD 1524876", "contact_space_group": "Fm-3m", "spin": "none, so any magnetic order is left out", "terminating_element": "O", "segregated_element": null, "method": "Periodic cells of alternating semiconductor and contact, each with two interfaces and its own orientation of the contact, which takes the strain. The learned potential PET-MAD chose each cell's endings and arrangement. Our DFT code then relaxed all but the semiconductor's middle in r²SCAN (PAW, 480 eV). A barrier joins r²SCAN's Fermi level to the bulk's HSE06 band edges through the electrostatic potential in that middle, with spin–orbit coupling in the valence edge. It and the interface energy are means of the cell's two interfaces. The interface energy is against the bulk semiconductor and the strained contact, whose strain energy is the learned potential's, at the chemical potentials given, which are in the middle of any range that is left free, and against the pure element for any added atoms. That with no reservoir has each cell at the potentials that favour it least, of those that the two crystals allow. A relaxation has settled once its forces are under 0.12 eV/Å and the next step promises under 0.03 eV, or once they are under 0.35 eV/Å and two steps have gained under 0.03 eV.", "check_against_measurements": {"summary": "This method failed its comparison with measurements on such contacts. Against published hole barriers of 38 contacts on bare or terminated diamond, it was 0.62 eV off (root mean square), and 0.31 eV too high on average. The difference between two contacts or terminations was 0.66 eV off, which ties with the 0.67 eV of predicting none. Compounds and interface energies are unchecked. That comparison came before terminated faces were made to keep their order, and a rerun of most of those cases was no better. The calculated gap is 5.30 eV, against a measured 5.47 (as quoted by Baumann and Nemanich, Journal of Applied Physics 83, 2072, 1998). So these values are this method's, and aren't known to be a real contact's.", "properties": {}}, "notes": ["with one cell, the barrier is that of the arrangement found, and another search could give a different one", "the interface energy includes the added atoms' binding, against their own gas or crystal, so it can be negative", "every interface is clean and at 0 K; the search lets the outer 3 to 4 Å of each crystal mix, which for a reactive metal can take up most or all of the contact, as that may be only 11 Å thick", "the search is short and can miss the lowest arrangement, and the barriers have no image lowering or band bending", "the k-mesh is shifted to leave out the zone's centre, so states at a band's very edge aren't sampled; a negative barrier means that the Fermi level lies in the band, and its size is rough", "VASP supplied the band edges' small steps from the k-mesh to the true extrema, and the spin–orbit shift", "each face has one terminating atom for each of its outer atoms, and the search favoured arrangements that keep that layer on it under the contact"], "electron_barrier_eV": 3.1, "hole_barrier_eV": 2.2, "hse06_band_gap_eV": 5.3, "interface_energy_J_per_m2": -3.44, "interface_energy_with_no_reservoir_J_per_m2": -3.1, "values_are": "means over the cells", "cells_without_a_result": 0, "barrier_standard_error_eV": 0.52, "barrier_standard_error_is": "from the 0.52 eV by which such a contact's cells usually scatter", "chemical_potentials_against_the_elements_eV": {"C": 0.0, "Sc": -0.55, "Cu": -0.27, "Ga": -0.55}, "cells": [{"contact_face": "(110)", "contact_strains_percent": [6.7, 0.6], "area_angstrom2": 57.1, "formula": "C180Cu23Ga12O18Sc14", "electron_barrier_eV": 3.1, "hole_barrier_eV": 2.2, "interface_energy_J_per_m2": -3.44, "k_mesh": [4, 4, 1], "largest_force_eV_per_angstrom": 0.259, "relaxation_settled": true, "thickest_mixed_layer_angstrom": 0.0, "contact_atoms": 49, "contact_atoms_over_3.6_angstrom_from_the_semiconductors": 39, "structure_from_the_learned_potential": {"lattice_angstrom": [[-7.553, 0.0, 0.0], [-2.518, -7.553, 0.0], [1.065, -0.011, 34.522]], "species": ["Cu", "Ga", "Sc", "Ga", "Cu", "Cu", "Cu", "Ga", "Cu", "Sc", "Sc", "Sc", "O", "O", "O", "O", "O", "O", "O", "O", "O", "C", "C", "C", "C", "C", "C", "C", "C", "C", "C", "C", "C", "C", "C", "C", "C", "C", "C", "C", "C", "C", "C", "C", "C", "C", "C", "C", "C", "C", "C", "C", "C", "C", "C", "C", "C", "C", "C", "C", "C", "C", "C", "C", "C", "C", "C", "C", "C", "C", "C", "C", "C", "C", "C", "C", "C", "C", "C", "C", "C", "C", "C", "C", "C", "C", "C", "C", "C", "C", "C", "C", "C", "C", "C", "C", "C", "C", "C", "C", "C", "C", "C", "C", "C", "C", "C", "C", "C", "C", "C", "C", "C", "C", "C", "C", "C", "C", "C", "C", "C", "C", "C", "C", "C", "C", "C", "C", "C", "C", "C", "C", "C", "C", "C", "C", "C", "C", "C", "C", "C", "C", "C", "C", "C", "C", "C", "C", "C", "C", "C", "C", "C", "C", "C", "C", "C", "C", "C", "C", "C", "C", "C", "C", "C", "C", "C", "C", "C", "C", "C", "C", "C", "C", "C", "C", "C", "C", "C", "C", "C", "C", "C", "C", "C", "C", "C", "C", "C", "C", "C", "C", "C", "C", "C", "C", "C", "C", "C", "C", "C", "O", "O", "O", "O", "O", "O", "O", "O", "O", "Sc", "Sc", "Ga", "Cu", "Cu", "Cu", "Cu", "Cu", "Sc", "Cu", "Sc", "Ga", "Ga", "Sc", "Sc", "Ga", "Ga", "Cu", "Cu", "Cu", "Cu", "Sc", "Sc", "Ga", "Ga", "Cu", "Cu", "Cu", "Cu", "Sc", "Sc", "Ga", "Ga", "Cu", "Cu", "Cu", "Cu"], "cartesian_positions_angstrom": [[-5.19, -6.286, -11.892], [-9.396, -7.474, -11.81], [-1.529, -1.91, -11.788], [-4.265, -3.966, -11.682], [-1.718, -4.813, -11.711], [-6.901, -3.97, -11.614], [-4.157, -0.733, -11.521], [-3.534, -2.356, -9.778], [-8.564, -3.716, -9.682], [-3.324, -6.119, -9.562], [-6.28, -6.309, -9.4], [-6.343, -1.319, -9.452], [-4.877, -5.078, -8.47], [-4.941, -2.47, -8.438], [-0.028, -0.069, -8.406], [-5.044, -7.509, -8.415], [-7.673, -7.498, -8.333], [-2.383, -2.515, -8.333], [-7.407, -2.579, -8.258], [-7.36, -4.983, -8.275], [-2.348, -5.046, -8.29], [-4.554, -5.037, -7.112], [-4.549, -2.488, -7.107], [-0.443, -0.033, -7.084], [-2.103, -0.008, -7.096], [-7.549, -7.529, -7.066], [-7.542, -5.021, -7.059], [-2.892, -2.502, -7.064], [-7.578, -2.53, -7.034], [-2.898, -5.028, -7.037], [-4.937, -3.759, -6.289], [-4.968, -1.24, -6.276], [-4.931, -6.291, -6.252], [-7.535, -6.282, -6.269], [-7.624, -1.272, -6.242], [-7.594, -3.781, -6.245], [-2.518, -1.253, -6.232], [-2.6, -6.307, -6.228], [-2.593, -3.769, -6.212], [-6.257, -3.774, -5.394], [-6.295, -1.264, -5.384], [-6.246, -6.278, -5.372], [-8.838, -6.3, -5.376], [-1.296, -3.783, -5.346], [-3.755, -1.199, -5.317], [-1.287, -1.308, -5.308], [-3.778, -3.768, -5.286], [-3.774, -6.299, -5.271], [-6.286, -2.519, -4.478], [-6.276, -5.026, -4.476], [-8.81, -7.555, -4.48], [-8.825, -5.042, -4.464], [-6.286, -7.526, -4.448], [-1.269, -2.534, -4.436], [-3.776, -2.504, -4.433], [-1.263, -0.014, -4.428], [-3.781, -5.03, -4.414], [-2.518, -5.036, -3.561], [-2.518, -2.518, -3.561], [-7.553, -5.036, -3.561], [-7.553, -2.518, -3.561], [-7.553, 0.0, -3.561], [-5.036, -5.036, -3.561], [-5.036, -2.518, -3.561], [-5.036, 0.0, -3.561], [-2.518, 0.0, -3.561], [-2.518, -3.777, -2.67], [-2.518, -1.259, -2.67], [-7.553, -3.777, -2.67], [-7.553, -1.259, -2.67], [-2.518, -6.294, -2.67], [-5.036, -3.777, -2.67], [-5.036, -1.259, -2.67], [-7.553, -6.294, -2.67], [-5.036, -6.294, -2.67], [-8.812, -6.294, -1.78], [-1.259, -3.777, -1.78], [-6.294, -6.294, -1.78], [-6.294, -3.777, -1.78], [-6.294, -1.259, -1.78], [-3.777, -6.294, -1.78], [-3.777, -3.777, -1.78], [-3.777, -1.259, -1.78], [-1.259, -1.259, -1.78], [-8.812, -5.036, -0.89], [-1.259, -2.518, -0.89], [-6.294, -5.036, -0.89], [-6.294, -2.518, -0.89], [-6.294, 0.0, -0.89], [-3.777, -5.036, -0.89], [-3.777, -2.518, -0.89], [-3.777, 0.0, -0.89], [-1.259, 0.0, -0.89], [-7.553, -7.553, 0.0], [-7.553, -5.036, 0.0], [-5.036, -7.553, 0.0], [-5.036, -5.036, 0.0], [-5.036, -2.518, 0.0], [-2.518, -7.553, 0.0], [-2.518, -5.036, 0.0], [-2.518, -2.518, 0.0], [-7.553, -2.518, 0.0], [-7.553, -6.294, 0.89], [-7.553, -3.777, 0.89], [-5.036, -6.294, 0.89], [-5.036, -3.777, 0.89], [-5.036, -1.259, 0.89], [-2.518, -6.294, 0.89], [-2.518, -3.777, 0.89], [-2.518, -1.259, 0.89], [-7.553, -1.259, 0.89], [-3.777, -1.259, 1.78], [-6.294, -6.294, 1.78], [-1.259, -1.259, 1.78], [-3.777, -6.294, 1.78], [-3.777, -3.777, 1.78], [-6.294, -1.259, 1.78], [-8.812, -6.294, 1.78], [-8.812, -3.777, 1.78], [-6.294, -3.777, 1.78], [-6.294, -7.553, 2.67], [-6.294, -5.036, 2.67], [-3.777, -7.553, 2.67], [-3.777, -5.036, 2.67], [-3.777, -2.518, 2.67], [-8.812, -7.553, 2.67], [-8.812, -5.036, 2.67], [-1.259, -2.518, 2.67], [-6.294, -2.518, 2.67], [-2.518, -2.518, 3.561], [-2.518, 0.0, 3.561], [-7.553, -2.518, 3.561], [-2.518, -7.553, 3.561], [-2.518, -5.036, 3.561], [-5.036, -2.518, 3.561], [-7.553, -7.553, 3.561], [-7.553, -5.036, 3.561], [-5.036, -5.036, 3.561], [-2.516, -1.26, 4.447], [-5.04, -1.263, 4.448], [-2.512, -3.777, 4.446], [-7.549, -1.257, 4.447], [-5.036, -6.294, 4.447], [-5.04, -3.774, 4.449], [-7.557, -6.296, 4.447], [-2.518, -6.298, 4.449], [-7.554, -3.774, 4.448], [-3.773, -6.295, 5.334], [-3.773, -3.771, 5.323], [-1.251, -1.258, 5.331], [-3.78, -1.255, 5.328], [-6.304, -3.769, 5.343], [-6.303, -6.286, 5.33], [-6.298, -1.253, 5.348], [-8.805, -3.777, 5.34], [-8.81, -6.298, 5.345], [-3.774, -5.029, 6.21], [-3.774, -7.555, 6.219], [-6.304, -5.023, 6.226], [-6.301, -7.551, 6.212], [-3.776, -2.515, 6.214], [-1.258, -2.516, 6.225], [-8.812, -5.047, 6.233], [-6.295, -2.503, 6.242], [-6.301, -0.003, 6.249], [-5.038, -5.013, 7.077], [-5.042, -7.548, 7.066], [-2.513, -2.527, 7.097], [-5.022, -2.493, 7.119], [-2.51, -5.054, 7.112], [-7.566, -5.034, 7.137], [-7.553, -7.551, 7.136], [-7.569, -2.515, 7.135], [-2.524, -7.551, 7.144], [-5.049, -6.271, 7.916], [-2.515, -1.258, 7.945], [-5.018, -3.733, 7.97], [-2.502, -3.826, 7.988], [-7.582, -3.761, 8.028], [-4.996, -1.246, 8.051], [-7.542, -6.315, 8.037], [-2.534, -6.292, 8.039], [-7.593, -1.259, 8.046], [-3.851, -6.262, 8.839], [-6.288, -3.765, 8.85], [-6.244, -6.301, 8.87], [-3.744, -3.771, 8.859], [-1.344, -1.239, 8.915], [-3.68, -1.269, 8.937], [-6.304, -1.259, 8.945], [-1.29, -3.779, 8.977], [-8.819, -6.29, 8.978], [-6.262, -5.027, 9.67], [-3.888, -5.018, 9.67], [-4.183, -7.471, 9.69], [-6.292, -2.536, 9.709], [-3.345, -2.569, 9.75], [-3.298, -0.004, 9.759], [-6.246, -0.006, 9.757], [-1.684, -2.493, 9.787], [-8.667, -5.042, 9.928], [-5.126, -5.0, 10.448], [-7.332, -5.032, 10.529], [-6.254, -2.602, 10.943], [-3.636, -7.241, 10.95], [-6.008, -0.039, 10.968], [-3.772, -2.775, 11.069], [-1.763, -5.076, 11.11], [-1.268, -2.384, 11.106], [-3.596, -0.107, 11.13], [-3.561, -4.888, 11.754], [-4.888, -1.43, 12.086], [-1.94, -0.865, 12.162], [-7.381, -3.765, 12.414], [-8.693, -6.237, 12.772], [-3.265, -6.771, 14.259], [-5.754, -3.227, 14.262], [-3.182, -1.219, 14.348], [-5.921, -5.912, 14.284], [-8.405, -4.613, 14.476], [-0.601, -1.982, 14.468], [-5.726, -0.218, 14.549], [-3.412, -4.047, 14.54], [-4.603, -2.072, 16.468], [-2.055, -5.836, 16.512], [-7.055, -3.94, 16.541], [-2.046, -0.158, 16.49], [-2.065, -3.101, 16.436], [-7.006, -6.786, 16.572], [-4.703, -4.913, 16.569], [-7.06, -0.921, 16.595], [-0.794, -2.082, 18.579], [-5.856, -5.896, 18.826], [-3.317, -3.96, 18.614], [-5.75, -0.133, 18.611], [-5.748, -3.094, 18.689], [-3.286, -6.934, 18.609], [-8.33, -4.784, 18.593], [-3.339, -1.094, 18.624], [-4.606, -1.868, 20.921], [-1.982, -5.818, 20.721], [-7.117, -3.818, 20.67], [-1.999, -0.309, 20.678], [-2.104, -3.04, 20.775], [-6.447, -6.285, 21.636], [-4.575, -4.609, 20.787], [-7.045, -0.916, 20.569]]}, "structure_relaxed_in_r2scan": {"lattice_angstrom": [[-7.553, 0.0, 0.0], [-2.518, -7.553, 0.0], [0.957, -0.049, 34.529]], "species": ["Cu", "Ga", "Sc", "Ga", "Cu", "Cu", "Cu", "Ga", "Cu", "Sc", "Sc", "Sc", "O", "O", "O", "O", "O", "O", "O", "O", "O", "C", "C", "C", "C", "C", "C", "C", "C", "C", "C", "C", "C", "C", "C", "C", "C", "C", "C", "C", "C", "C", "C", "C", "C", "C", "C", "C", "C", "C", "C", "C", "C", "C", "C", "C", "C", "C", "C", "C", "C", "C", "C", "C", "C", "C", "C", "C", "C", "C", "C", "C", "C", "C", "C", "C", "C", "C", "C", "C", "C", "C", "C", "C", "C", "C", "C", "C", "C", "C", "C", "C", "C", "C", "C", "C", "C", "C", "C", "C", "C", "C", "C", "C", "C", "C", "C", "C", "C", "C", "C", "C", "C", "C", "C", "C", "C", "C", "C", "C", "C", "C", "C", "C", "C", "C", "C", "C", "C", "C", "C", "C", "C", "C", "C", "C", "C", "C", "C", "C", "C", "C", "C", "C", "C", "C", "C", "C", "C", "C", "C", "C", "C", "C", "C", "C", "C", "C", "C", "C", "C", "C", "C", "C", "C", "C", "C", "C", "C", "C", "C", "C", "C", "C", "C", "C", "C", "C", "C", "C", "C", "C", "C", "C", "C", "C", "C", "C", "C", "C", "C", "C", "C", "C", "C", "C", "C", "C", "C", "C", "C", "O", "O", "O", "O", "O", "O", "O", "O", "O", "Sc", "Sc", "Ga", "Cu", "Cu", "Cu", "Cu", "Cu", "Sc", "Cu", "Sc", "Ga", "Ga", "Sc", "Sc", "Ga", "Ga", "Cu", "Cu", "Cu", "Cu", "Sc", "Sc", "Ga", "Ga", "Cu", "Cu", "Cu", "Cu", "Sc", "Sc", "Ga", "Ga", "Cu", "Cu", "Cu", "Cu"], "cartesian_positions_angstrom": [[-5.13, -6.257, -11.909], [-9.304, -7.345, -11.784], [-1.426, -1.791, -11.766], [-4.214, -3.895, -11.693], [-1.665, -4.669, -11.692], [-6.828, -3.837, -11.591], [-4.091, -0.713, -11.537], [-3.42, -2.278, -9.761], [-8.411, -3.616, -9.667], [-3.304, -6.109, -9.605], [-6.293, -6.305, -9.374], [-6.3, -1.295, -9.445], [-4.888, -5.084, -8.46], [-4.869, -2.476, -8.462], [-0.069, -0.069, -8.419], [-5.077, -7.528, -8.382], [-7.666, -7.515, -8.365], [-2.304, -2.518, -8.291], [-7.282, -2.563, -8.232], [-7.425, -5.005, -8.301], [-2.398, -5.032, -8.303], [-4.571, -5.041, -7.112], [-4.542, -2.494, -7.123], [-0.445, -0.031, -7.094], [-2.125, -0.008, -7.085], [-7.543, -7.541, -7.068], [-7.547, -5.027, -7.052], [-2.863, -2.512, -7.052], [-7.545, -2.531, -7.021], [-2.905, -5.033, -7.048], [-4.944, -3.766, -6.289], [-4.966, -1.242, -6.282], [-4.943, -6.291, -6.247], [-7.551, -6.292, -6.286], [-7.622, -1.27, -6.247], [-7.587, -3.786, -6.25], [-2.514, -1.256, -6.219], [-2.598, -6.309, -6.237], [-2.589, -3.778, -6.208], [-6.261, -3.77, -5.391], [-6.289, -1.262, -5.387], [-6.258, -6.28, -5.383], [-8.84, -6.304, -5.386], [-1.293, -3.79, -5.348], [-3.759, -1.207, -5.32], [-1.279, -1.304, -5.305], [-3.78, -3.77, -5.279], [-3.776, -6.303, -5.272], [-6.288, -2.515, -4.481], [-6.279, -5.028, -4.481], [-8.81, -7.557, -4.479], [-8.824, -5.048, -4.467], [-6.288, -7.532, -4.453], [-1.266, -2.537, -4.439], [-3.778, -2.501, -4.432], [-1.263, -0.015, -4.426], [-3.78, -5.034, -4.414], [-2.518, -5.036, -3.561], [-2.518, -2.518, -3.561], [-7.553, -5.036, -3.561], [-7.553, -2.518, -3.561], [-7.553, 0.0, -3.561], [-5.036, -5.036, -3.561], [-5.036, -2.518, -3.561], [-5.036, 0.0, -3.561], [-2.518, 0.0, -3.561], [-2.518, -3.777, -2.67], [-2.518, -1.259, -2.67], [-7.553, -3.777, -2.67], [-7.553, -1.259, -2.67], [-2.518, -6.294, -2.67], [-5.036, -3.777, -2.67], [-5.036, -1.259, -2.67], [-7.553, -6.294, -2.67], [-5.036, -6.294, -2.67], [-8.812, -6.294, -1.78], [-1.259, -3.777, -1.78], [-6.294, -6.294, -1.78], [-6.294, -3.777, -1.78], [-6.294, -1.259, -1.78], [-3.777, -6.294, -1.78], [-3.777, -3.777, -1.78], [-3.777, -1.259, -1.78], [-1.259, -1.259, -1.78], [-8.812, -5.036, -0.89], [-1.259, -2.518, -0.89], [-6.294, -5.036, -0.89], [-6.294, -2.518, -0.89], [-6.294, 0.0, -0.89], [-3.777, -5.036, -0.89], [-3.777, -2.518, -0.89], [-3.777, 0.0, -0.89], [-1.259, 0.0, -0.89], [-7.553, -7.553, 0.0], [-7.553, -5.036, 0.0], [-5.036, -7.553, 0.0], [-5.036, -5.036, 0.0], [-5.036, -2.518, 0.0], [-2.518, -7.553, 0.0], [-2.518, -5.036, 0.0], [-2.518, -2.518, 0.0], [-7.553, -2.518, 0.0], [-7.553, -6.294, 0.89], [-7.553, -3.777, 0.89], [-5.036, -6.294, 0.89], [-5.036, -3.777, 0.89], [-5.036, -1.259, 0.89], [-2.518, -6.294, 0.89], [-2.518, -3.777, 0.89], [-2.518, -1.259, 0.89], [-7.553, -1.259, 0.89], [-3.777, -1.259, 1.78], [-6.294, -6.294, 1.78], [-1.259, -1.259, 1.78], [-3.777, -6.294, 1.78], [-3.777, -3.777, 1.78], [-6.294, -1.259, 1.78], [-8.812, -6.294, 1.78], [-8.812, -3.777, 1.78], [-6.294, -3.777, 1.78], [-6.294, -7.553, 2.67], [-6.294, -5.036, 2.67], [-3.777, -7.553, 2.67], [-3.777, -5.036, 2.67], [-3.777, -2.518, 2.67], [-8.812, -7.553, 2.67], [-8.812, -5.036, 2.67], [-1.259, -2.518, 2.67], [-6.294, -2.518, 2.67], [-2.518, -2.518, 3.561], [-2.518, 0.0, 3.561], [-7.553, -2.518, 3.561], [-2.518, -7.553, 3.561], [-2.518, -5.036, 3.561], [-5.036, -2.518, 3.561], [-7.553, -7.553, 3.561], [-7.553, -5.036, 3.561], [-5.036, -5.036, 3.561], [-2.514, -1.258, 4.449], [-5.039, -1.26, 4.452], [-2.518, -3.776, 4.449], [-7.552, -1.259, 4.451], [-5.039, -6.294, 4.45], [-5.035, -3.776, 4.452], [-7.556, -6.296, 4.451], [-2.517, -6.297, 4.451], [-7.555, -3.774, 4.451], [-3.774, -6.297, 5.335], [-3.774, -3.774, 5.339], [-1.252, -1.258, 5.34], [-3.777, -1.261, 5.333], [-6.3, -3.765, 5.342], [-6.303, -6.293, 5.34], [-6.299, -1.257, 5.351], [-8.81, -3.781, 5.342], [-8.81, -6.303, 5.348], [-3.774, -5.037, 6.216], [-3.775, -7.553, 6.229], [-6.302, -5.021, 6.222], [-6.304, -7.559, 6.221], [-3.775, -2.515, 6.228], [-1.251, -2.521, 6.228], [-8.805, -5.049, 6.234], [-6.301, -2.504, 6.247], [-6.293, -0.008, 6.256], [-5.038, -5.014, 7.083], [-5.046, -7.554, 7.079], [-2.505, -2.538, 7.103], [-5.029, -2.501, 7.129], [-2.508, -5.053, 7.114], [-7.558, -5.04, 7.14], [-7.549, -7.557, 7.154], [-7.568, -2.512, 7.148], [-2.521, -7.554, 7.152], [-5.04, -6.272, 7.924], [-2.513, -1.268, 7.952], [-5.013, -3.742, 7.984], [-2.5, -3.831, 8.0], [-7.576, -3.768, 8.033], [-4.998, -1.256, 8.063], [-7.54, -6.312, 8.046], [-2.534, -6.292, 8.04], [-7.589, -1.256, 8.058], [-3.845, -6.269, 8.853], [-6.284, -3.762, 8.86], [-6.238, -6.308, 8.878], [-3.741, -3.784, 8.877], [-1.336, -1.246, 8.921], [-3.682, -1.263, 8.946], [-6.31, -1.27, 8.955], [-1.281, -3.78, 8.987], [-8.815, -6.302, 8.983], [-6.258, -5.032, 9.677], [-3.89, -5.03, 9.689], [-4.162, -7.485, 9.708], [-6.295, -2.544, 9.724], [-3.356, -2.568, 9.759], [-3.3, -0.005, 9.783], [-6.25, -0.017, 9.767], [-1.664, -2.492, 9.807], [-8.656, -5.047, 9.925], [-5.124, -5.012, 10.461], [-7.333, -5.038, 10.524], [-6.245, -2.604, 10.976], [-3.632, -7.267, 10.96], [-5.995, -0.032, 10.978], [-3.752, -2.77, 11.071], [-1.764, -5.063, 11.099], [-1.267, -2.389, 11.115], [-3.584, -0.1, 11.137], [-3.546, -4.898, 11.776], [-4.911, -1.45, 12.093], [-1.927, -0.846, 12.218], [-7.502, -3.601, 12.408], [-8.68, -6.225, 12.763], [-3.218, -6.694, 14.206], [-5.859, -3.225, 14.246], [-3.244, -1.151, 14.36], [-5.919, -5.894, 14.304], [-8.363, -4.598, 14.486], [-0.67, -1.951, 14.536], [-5.773, -0.187, 14.55], [-3.503, -4.062, 14.588], [-4.659, -2.055, 16.469], [-2.082, -5.769, 16.556], [-7.075, -3.902, 16.55], [-2.095, -0.148, 16.488], [-2.135, -3.052, 16.462], [-7.031, -6.702, 16.594], [-4.758, -4.955, 16.65], [-7.095, -0.824, 16.589], [-0.791, -2.057, 18.587], [-5.898, -5.932, 18.905], [-3.324, -3.944, 18.63], [-5.779, -0.108, 18.606], [-5.749, -3.175, 18.678], [-3.343, -6.913, 18.616], [-8.292, -4.757, 18.629], [-3.379, -1.161, 18.623], [-4.681, -1.804, 20.922], [-2.005, -5.77, 20.708], [-7.146, -3.76, 20.7], [-2.072, -0.355, 20.678], [-2.156, -3.001, 20.816], [-6.453, -6.191, 21.718], [-4.613, -4.538, 20.803], [-7.104, -0.859, 20.569]]}}], "notes_on_the_results": {"notes": ["the search could add or remove atoms at the chemical potentials given, as if from a reservoir, and the interface energy includes what that gained; had the two crystals been their only source, with pure elements left over, the same cells would give −3.10 J/m², or less if those elements reacted in turn"]}, "run_times": ["structure search with the learned potential PET-MAD (247 atoms): 2,301 s on 16 vCPUs (AMD EPYC).", "r²SCAN relaxation in our DFT code (247 atoms): 705 s on 16 vCPUs (Intel Xeon).", "r²SCAN single point in our DFT code (247 atoms): 1,826 s on 16 vCPUs (Intel Xeon)."]}